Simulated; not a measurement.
{"property": "core-level binding energies and their shifts (XPS)", "surface": "hydroxylated bixbyite Y₂O₃(111), with 3.1 bridging OH per nm²", "species": "What this step leaves on the surface.", "step": "First ligand exchange, on hydroxylated bixbyite Y₂O₃(111), with 3.1 bridging OH per nm²: TiCl₄ binds at O–H and loses Cl as HCl", "equation": "O–H* + TiCl₄ → O–TiCl₃* + HCl", "notation": "A star marks what is bound to the surface.", "molecules": ["TiCl₄, titanium tetrachloride", "HCl, hydrogen chloride"], "structure_from": "r²SCAN+rVV10 in our DFT code relaxed it, after a search with a learned potential. In that functional the step's energy is -1.97 eV, where a negative one is downhill. That doesn't show that the step occurs, and the product may have lower forms.", "series": ["Core levels after a step on several surfaces: TiCl₄ binds at X–H and loses Cl as HCl, changing the surface", "Core levels after a step on hydroxylated bixbyite Y₂O₃(111), with 3.1 bridging OH per nm²: MCl₄ binds at O–H and loses Cl as HCl, changing the central atom M", "Core levels after a step on hydroxylated bixbyite Y₂O₃(111), with 3.1 bridging OH per nm²: TiL₄ binds at O–H and loses L as HL, changing the ligand L"], "slab": "The slab was cut from the bulk crystal, with 3 trilayers, of which the lowest is held. Water was split on it, at places that were sought with the learned potential PET-MAD and ranked in r²SCAN+rVV10. Its back has the same ending, which is held too. Here its cell has 78 O, 48 Y, 11 H, Ti and 3 Cl in all, on 1.94 nm², which makes 0.52 of the added species per nm².", "definition": "A binding energy is the energy that takes one electron out of that atom's core shell, with the other electrons relaxed and the nuclei held, as in the main line of an X-ray photoelectron spectrum (XPS). It counts from the clean face's vacuum level, with the substrate's own lines held where they are on the clean face, as spectra are aligned in practice. A measured spectrum counts from the sample's Fermi level, and so lies several eV lower, so it's the distances between the lines here, the substrate's included, that compare with one. A shift is this line less the other, so that a positive one is a higher binding energy. Its initial-state part is the change in the depth of the shell's Kohn–Sham level without a hole, and its final-state part is the rest, which is negative where the hole is better screened. Satellites, multiplets and vibrations are left out.", "method": "Plane-wave PAW DFT in VASP 6.6.1, in r²SCAN, HSE06 and PBEsol, all on that one structure, with a cutoff of 450 eV, real-space projectors, Gaussian smearing of 0.05 eV, the Γ point, and the Coulomb kernel cut off across the vacuum. The PAW files are O, Y_sv, H, Ti_sv and Cl_GW. Each energy is the difference of two self-consistent total energies, with and without the hole (ΔSCF). The hole is spherical and has no spin, and the rest of the core is frozen. The runs have no spin. The electron leaves the slab. Our own classical correction turns the thin slab, with a hole in every cell, into a thick solid with one hole. It treats the hole as a charge in a layered dielectric (after Komsa and Pasquarello, Phys. Rev. Lett. 110, 095505, 2013), whose permittivity is the slab's own answer to a field in r²SCAN. With a hole the bands' fillings are held, with few or no empty bands, so VASP's warnings of too few bands and of their order are expected. The energy is minimised until a step gains under 3 meV, or for at most 16 steps (twice, if those still gain over 30), in PBEsol from the ground state's orbitals, and then in each other functional from the last one's. That aims at the state which grows out of the ground state, though where the hole pulls an empty level down, electrons can drift into it. Charges are Bader's, from critic2, and count the hole's own. They're only a rough guide to a shift, since a hole makes its atom's basin swell, and the border between two atoms of one element moves easily. So a species' gain of Bader electrons overstates what the hole draws from the slab, most of all where its atom is bonded to the surface. A bond here is a distance within about 0.4 Å of the sum of two covalent radii.", "scale": "The calculation gives only differences, so each functional is made to match one measured line of each element, which no shift depends on: Ti 2p3/2 at 453.8 eV from the Fermi level in titanium (as given by the X-Ray Data Booklet), with HSE06 made to match r²SCAN on TiCl4 gas instead; Cl 2p3/2 at 207.39 eV in HCl gas (as given by Beach, 1985); O 1s at 539.9 eV in H2O gas (as given by Ozaki et al., 2016); Y 3d5/2 at 155.8 eV from the Fermi level in yttrium (as given by the X-Ray Data Booklet), with HSE06 made to match r²SCAN on YCp3 gas instead. ", "known_errors": "Our lab check was on OH, water and small molecules on oxides, half of them on TiO₂. r²SCAN missed 14 measured shifts between two lines of one element in one sample by 0.30 eV on average, or 11% of their mean size (HSE06 by 0.31 eV and PBEsol by 0.29 eV), and by 1.1 at most, and had the right sign in 14 of the 14 of 0.2 eV or more. It missed 4 distances between lines of unlike elements by 0.34 eV on average, or 0.16% (HSE06 by 0.26 eV and PBEsol by 0.53 eV), and by 0.5 at most. That met our own marks. It had no case like this one, with such a species on this sort of substrate, so these values' errors may be larger. A transition metal's own line in a compound is less sure: r²SCAN missed 6 measured shifts of Ti, Cr, Fe and Co between gases by 0.45 eV on average, or 18% (HSE06 by 0.30 eV). The scale of Ti and Y is set in a metallic crystal, and carries over to other materials less well. On such scales r²SCAN's binding energies of gases were off from measurements by -0.1 to +0.1 eV for Sn, -1.2 to -0.3 eV for Ti, -1.1 to -0.3 eV for Cr, +0.3 to +0.4 eV for Fe and +0.2 to +0.9 eV for Co (at most 0.3%), and no other element was tested. A distance between such a line and another element's has that error too, and shifts between like compounds should be surer. On the molecules by which we chose the PAW files, r²SCAN's shifts differed on average from those of all-electron PySCF, whose whole core relaxes, by 0.09 eV for Ti (3%; 3 molecules; 0.10 eV in the final-state part alone), 0.09 eV for Cl (3%; 7 molecules; 0.03 eV in the final-state part alone), 0.03 eV for O (2%; 8 molecules; 0.05 eV in the final-state part alone) and 0.01 eV for Y (1%; 3 molecules; 0.03 eV in the final-state part alone). In tests on a few insulators and semiconductors, a line moved by 0.03 eV on average and 0.16 at most with the holes twice as far apart, at the same coverage (21 holes, in PBEsol); by 0.03 eV on average and 0.10 at most with a thicker slab (9 holes, in PBEsol); by 0.01 eV on average and 0.08 at most with a finer k-mesh (15 holes, in PBEsol); by 0.03 eV on average and 0.13 at most with a cutoff of 600 eV and exact projectors (9 holes, in r²SCAN). Between our thin slabs of one compound, the distance of the substrate's own lines from each other varies by up to about 0.4 eV (0.7 in SrTiO₃). No shift of a surface species from a free molecule was checked against measurements, and such a one also has the error of the face's vacuum level. The lines are for this coverage, and include the field of the species in the other cells. In three PBEsol tests outside metals, a quarter of the coverage moved a line by 0.14 to 0.37 eV, or 14 to 27% of the species' change to the vacuum level. A line also depends on its structure: bonds 0.02 Å shorter moved one molecule's Hf 4f by 0.22 eV.", "doubts_on_the_structure": ["Each line's atom is described by its bonds in the structure that was used."], "not_calculated": "The lines of 1 further sort of atom in or beside the species.", "substrate": {"about": "Its own lines are of a hole on one atom near the clean slab's middle, which is only 4 Å under its outermost atoms, moved by their initial-state shifts to the mean of that element's atoms there.", "binding_energy_eV": {"Y 3d5/2": {"r²SCAN": 159.92, "HSE06": 160.01, "PBEsol": 159.85}, "O 1s": {"r²SCAN": 532.89, "HSE06": 532.81, "PBEsol": 533.15}}, "standard_deviation_of_those_atoms'_levels_in_r²SCAN_eV": {"Y": 0.16, "O": 0.09}, "electronic_permittivity_in_the_slab's_middle_in_r²SCAN": 3.8, "change_of_the_vacuum_level_from_the_clean_face's_in_r²SCAN_eV": 1.26}, "lines": [{"line": "Ti 2p3/2", "atom": "Ti1", "which_is": "Ti in Cl3Ti, bonded to 3 Cl, and to 2 O of the surface", "atoms_like_it_with_itself": 1, "bond_lengths_ang": {"Cl": [2.29, 2.44, 2.58], "surface O": [1.67, 1.86]}, "height_over_the_clean_face's_outermost_heavy_atom_ang": 0.8, "doubt": "Its energy was slow to settle, probably as electrons drifted into a level that the hole pulls down. So every functional's value may include some or all of that transfer, and a measured line may be split, or lie higher. ", "binding_energy_eV": {"r²SCAN": 460.82, "HSE06": 460.88, "PBEsol": 460.5}, "shifts": [{"from": "free TiCl4's Ti bonded to 4 Cl", "eV": {"r²SCAN": -4.14, "HSE06": -4.08, "PBEsol": -4.05}, "initial-state_part_in_r²SCAN_eV": -3.23, "final-state_part_in_r²SCAN_eV": -0.91}], "in_r²SCAN": {"bader_charge_without_and_with_the_hole_e": [2.07, 1.85], "species'_gain_of_bader_electrons_with_the_hole": 0.77, "correction_for_the_hole's_images_already_included_eV": 1.83}}, {"line": "Cl 2p3/2", "atom": "Cl2", "which_is": "Cl in Cl3Ti, bonded to Ti, and to 2 Y of the surface", "atoms_like_it_with_itself": 2, "bond_lengths_ang": {"Ti": [2.44], "surface Y": [2.98, 3.11]}, "height_over_the_clean_face's_outermost_heavy_atom_ang": 0.8, "binding_energy_eV": {"r²SCAN": 202.72, "HSE06": 202.71, "PBEsol": 202.74}, "shifts": [{"from": "free TiCl4's Cl bonded to Ti", "eV": {"r²SCAN": -3.31, "HSE06": -3.35, "PBEsol": -3.29}, "initial-state_part_in_r²SCAN_eV": -2.37, "final-state_part_in_r²SCAN_eV": -0.94}], "in_r²SCAN": {"bader_charge_without_and_with_the_hole_e": [-0.74, -0.01], "species'_gain_of_bader_electrons_with_the_hole": 0.21, "range_of_the_like_atoms'_initial-state_shifts_from_this_one_eV": [0.0, 0.07], "correction_for_the_hole's_images_already_included_eV": 1.85}}, {"line": "Cl 2p3/2", "atom": "Cl3", "which_is": "Cl in Cl3Ti, bonded to Ti", "atoms_like_it_with_itself": 1, "bond_lengths_ang": {"Ti": [2.29]}, "height_over_the_clean_face's_outermost_heavy_atom_ang": 2.7, "binding_energy_eV": {"r²SCAN": 201.95, "HSE06": 201.97, "PBEsol": 201.99}, "shifts": [{"from": "free TiCl4's Cl bonded to Ti", "eV": {"r²SCAN": -4.08, "HSE06": -4.1, "PBEsol": -4.04}, "initial-state_part_in_r²SCAN_eV": -3.26, "final-state_part_in_r²SCAN_eV": -0.82}], "in_r²SCAN": {"bader_charge_without_and_with_the_hole_e": [-0.67, 0.06], "species'_gain_of_bader_electrons_with_the_hole": 0.29, "correction_for_the_hole's_images_already_included_eV": 2.02}}, {"line": "O 1s", "atom": "O4", "which_is": "surface O bonded to 3 Y, and to Ti of the species", "atoms_like_it_with_itself": 1, "bond_lengths_ang": {"Y": [2.4, 2.47, 2.58], "species Ti": [1.86]}, "height_over_the_clean_face's_outermost_heavy_atom_ang": -1.0, "binding_energy_eV": {"r²SCAN": 533.94, "HSE06": 533.9, "PBEsol": 534.07}, "shifts": [{"from": "the substrate's own line", "eV": {"r²SCAN": 1.04, "HSE06": 1.09, "PBEsol": 0.93}, "initial-state_part_in_r²SCAN_eV": 1.09, "final-state_part_in_r²SCAN_eV": -0.05}], "in_r²SCAN": {"bader_charge_without_and_with_the_hole_e": [-1.34, -0.83], "correction_for_the_hole's_images_already_included_eV": 1.77}}, {"line": "Y 3d5/2", "atom": "Y5", "which_is": "surface Y bonded to 6 O, and to Cl of the species", "atoms_like_it_with_itself": 1, "bond_lengths_ang": {"O": [2.23, 2.23, 2.26, 2.32, 2.51, 2.58], "species Cl": [2.98]}, "height_over_the_clean_face's_outermost_heavy_atom_ang": -1.4, "binding_energy_eV": {"r²SCAN": 160.57, "HSE06": 160.69, "PBEsol": 160.44}, "shifts": [{"from": "the substrate's own line", "eV": {"r²SCAN": 0.65, "HSE06": 0.67, "PBEsol": 0.58}, "initial-state_part_in_r²SCAN_eV": 0.68, "final-state_part_in_r²SCAN_eV": -0.03}], "in_r²SCAN": {"bader_charge_without_and_with_the_hole_e": [2.22, 2.52], "correction_for_the_hole's_images_already_included_eV": 1.67}}, {"line": "Y 3d5/2", "atom": "Y6", "which_is": "surface Y bonded to 5 O, and to Cl of the species", "atoms_like_it_with_itself": 3, "bond_lengths_ang": {"O": [2.24, 2.24, 2.25, 2.28, 2.3], "species Cl": [3.11]}, "height_over_the_clean_face's_outermost_heavy_atom_ang": -1.5, "binding_energy_eV": {"r²SCAN": 160.31, "HSE06": 160.42, "PBEsol": 160.21}, "shifts": [{"from": "the substrate's own line", "eV": {"r²SCAN": 0.39, "HSE06": 0.4, "PBEsol": 0.35}, "initial-state_part_in_r²SCAN_eV": 0.42, "final-state_part_in_r²SCAN_eV": -0.03}], "in_r²SCAN": {"bader_charge_without_and_with_the_hole_e": [2.21, 2.51], "range_of_the_like_atoms'_initial-state_shifts_from_this_one_eV": [-0.02, 0.1], "correction_for_the_hole's_images_already_included_eV": 1.65}}, {"line": "O 1s", "atom": "O7", "which_is": "surface O bonded to Y, and to Ti of the species", "atoms_like_it_with_itself": 1, "bond_lengths_ang": {"Y": [2.31], "species Ti": [1.67]}, "height_over_the_clean_face's_outermost_heavy_atom_ang": 0.8, "binding_energy_eV": {"r²SCAN": 533.78, "HSE06": 533.78, "PBEsol": 533.93}, "shifts": [{"from": "the substrate's own line", "eV": {"r²SCAN": 0.89, "HSE06": 0.97, "PBEsol": 0.78}, "initial-state_part_in_r²SCAN_eV": 0.82, "final-state_part_in_r²SCAN_eV": 0.07}], "in_r²SCAN": {"bader_charge_without_and_with_the_hole_e": [-1.02, -0.64], "correction_for_the_hole's_images_already_included_eV": 1.86}}], "agreement_of_the_functionals": {"shifts_whose_sign_they_agree_on": 7, "shifts_whose_sign_they_disagree_on": 0, "their_mean_span": "0.10 eV, or 5% of the shifts' mean size"}, "clean_face's_top_atoms'_binding_energies_in_r²SCAN_eV": ["O bonded to H and 3 Y, 0.0 Å deep: 535.30", "O bonded to H and 3 Y, 0.1 Å deep: 535.96", "Y bonded to 6 O, 1.6 Å deep: 160.32", "O bonded to 3 Y, 0.6 Å deep: 532.53", "Y bonded to 5 O, 1.2 Å deep: 160.03", "O bonded to 4 Y, 1.8 Å deep: 532.79"], "structure": {"about": "In Å, with z along the outward normal. The atoms with lines are numbered, and the rest of the species and the slab's nearest atoms follow.", "cell_ang": [[14.966, 0.0, 0.0], [-7.483, 12.961, 0.0], [0.0, 0.0, 23.0]], "atoms": ["Ti1 0.00 0.00 0.00", "Cl2 -1.36 -2.03 -0.05", "Cl3 -1.12 0.74 1.86", "O4 -0.27 0.23 -1.82", "Y5 -2.72 -0.49 -2.22", "Y6 -0.89 -4.08 -2.35", "O7 1.47 -0.80 -0.02", "Cl 1.22 2.28 0.01", "O -4.68 0.22 -3.01", "O -2.56 -2.63 -2.79", "O 1.08 -3.08 -2.70", "O -2.71 -5.20 -1.69", "O -2.58 1.72 -1.78", "O -0.84 -3.91 -4.63", "O -0.33 -6.23 -2.97", "Y 1.73 -1.00 -2.31", "O -2.29 -0.47 -4.50", "Y -0.64 2.66 -2.12", "O -4.51 -1.65 -0.89", "H -4.21 -1.68 0.03", "Y 3.29 2.75 -1.99", "O 3.59 -2.00 -1.86", "O 1.42 3.32 -2.93", "O 1.56 -5.34 -0.75", "Y -0.39 0.52 -5.10", "O 1.26 -0.88 -4.57", "Y -2.34 -7.22 -2.33", "Y -4.52 2.48 -2.34", "Y -4.32 0.38 -5.19", "Y -0.60 -6.08 -5.19", "O -0.91 2.56 -4.34", "Y -2.73 -2.73 -5.00"]}, "run_times": ["the ground state of a slab in VASP, in PBEsol and then r²SCAN and then HSE06, with its answer to a field (141 atoms): 5,439 s on 16 vCPUs (Intel Xeon).", "a core hole of a slab in VASP, in PBEsol and then r²SCAN and then HSE06, 7 runs (141 atoms): 2,799 to 3,998 s each on 16 vCPUs (AMD EPYC, Intel Xeon)."]}